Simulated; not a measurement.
{"formula": "DyNiSb", "space_group": "F-43m", "property": "relaxed structure and ground state", "method": {"name": "PBE+U (U = 6.2 eV on Ni)", "program": "our DFT code", "in_general": "The crystal is relaxed with density functional theory in our DFT code, a plane-wave PAW code, using PBE+U, with spin. That is PBE, a GGA functional, with Dudarev's U of 2.4 eV on V, 2.8 eV on Cr, 3.9 eV on Mn, 3.5 eV on Fe, 3.32 eV on Co, 6.2 eV on Ni, 4.38 eV on Mo and 6.2 eV on W. DFT starts from a learned potential's guess (PET-MAD or PET-OMat) where that lies near the starting structure, and from the starting structure too where the guess goes far. A few collinear magnetic orders are tried wherever a moment survives, and the relaxation keeps the starting symmetry unless such an order, or an order of the orbitals, lowers it. All this is at 0 K, for perfectly ordered crystals, without zero-point energy, spin–orbit coupling or long-range dispersion forces. Each U acts on the metal's d orbitals, made orthogonal to its neighbours' orbitals. The values are those that Wang et al. use (2021, Sci. Rep. 11, 15496), but we refitted V's, Cr's and Fe's to measured enthalpies, since theirs act on other orbitals and are too strong on these. With a U the d electrons can settle in several states, so our DFT code searches for the lowest within the cell. Where its orbitals have less symmetry than the crystal, the atoms are free to follow.", "caveats": ["Holding 4f in the core leaves false steps in formation energy. Beyond La's own error against measurement, our sesquioxides in plain PBE are bound too weakly by 0.5 eV for each Pr, 0.3 for Nd and 0.2 for Sm or Lu, while Gd to Tm lie within 0.1.", "The steps are smaller in halides and alloys. The energy above competing phases mostly cancels these steps. A frozen 4f shell overstates the lanthanides' contraction. In our r²SCAN tests against measured cells, insulators' volumes were typically 2% too large with Pr or Nd and 1 to 2% too small with Dy to Tm, against 0.5% too large with Y, La or Lu.", "Our PAW files hold the 4f electrons of Dy in the core, as those of a trivalent ion, so its 4f moments and levels are left out unless a method treats that shell by name."]}, "notes": ["Dy is calculated as trivalent, with its 4f electrons held in the core, so their moment and levels are left out. Its PAW file is pslibrary's, regenerated by Quantum ESPRESSO 7.5's atomic code with an added f projector that was set by agreement with VASP."], "structure": {"cell": {"a": 6.374}, "sites": [["Dy", "4a", 0, 0, 0], ["Ni", "4c", 0.25, 0.25, 0.25], ["Sb", "4b", 0.5, 0.5, 0.5]], "relaxed_in": "PBE+U (U = 6.2 eV on Ni)", "starting_structure": "a measured one from the Crystallography Open Database", "before_relaxation": {"space_group": "F-43m", "cell": {"a": 6.308}, "sites": [["Dy", "4a", 0, 0, 0], ["Ni", "4c", 0.25, 0.25, 0.25], ["Sb", "4b", 0.5, 0.5, 0.5]]}}, "values": {"volume_Å3_per_atom": 21.58, "density_g_per_cm3": 8.8, "band_gap_eV": 0.0, "magnetic_order_without_4f_moments": "none"}, "measured": ["Measured at an unlisted temperature: a = 6.308 Å (Proc. Rare Earth Res. Conf., 11th 2, 642, 1974; COD 1524279). The relaxed volume is 3.2% larger."], "notes_on_the_results": {"notes": ["Relaxed DyNiSb: space group F-43m, 3 atoms in the primitive cell, 21.58 Å³ per atom, 8.80 g/cm³", "Neighbours: Dy has 4 Ni at 2.76 Å and 6 Sb at 3.19 Å. Ni has 4 Sb at 2.76 Å and 4 Dy at 2.76 Å. Sb has 4 Ni at 2.76 Å and 6 Dy at 3.19 Å.", "Formation energy: not given, since in PBE+U it is measured from an energy of Ni fitted to oxides and halides, which may not hold here. In our tests in r²SCAN+U such fitted energies put FeS₂, MoS₂, VN, WC and NiAl 0.3 to 0.6 eV per atom above their measured enthalpies.", "Energy above competing phases: not given, for the same reason.", "Holding 4f in the core leaves false steps in formation energy. Beyond La's own error against measurement, our sesquioxides in plain PBE are bound too weakly by 0.5 eV for each Pr, 0.3 for Nd and 0.2 for Sm or Lu, while Gd to Tm lie within 0.1. The steps are smaller in halides and alloys. The energy above competing phases mostly cancels these steps. A frozen 4f shell overstates the lanthanides' contraction. In our r²SCAN tests against measured cells, insulators' volumes were typically 2% too large with Pr or Nd and 1 to 2% too small with Dy to Tm, against 0.5% too large with Y, La or Lu.", "Magnetism: no moments. No lower state came from starting with parallel spins. Dy's 4f moment is left out, since its 4f electrons are held in the core.", "Occupations of the d shells' natural orbitals, out of 1 for each spin, with U = 6.2 eV on Ni: Ni, 0.92 × 2, 0.91 × 3 in both spins.", "Band gap (PBE+U): none, as the valence and conduction bands overlap, by at least 0.04 eV. The density of states at the Fermi level, averaged over about 0.1 eV, is 0.05 per eV per atom."], "on_the_method": {"caveats": ["Formation energy: not given, since in PBE+U it is measured from an energy of Ni fitted to oxides and halides, which may not hold here. In our tests in r²SCAN+U such fitted energies put FeS₂, MoS₂, VN, WC and NiAl 0.3 to 0.6 eV per atom above their measured enthalpies."]}}, "run_times": {"this_calculation": ["Our DFT code, PBE+U single point, 5 runs (3 atoms): from 2 s (5×5×5 k-mesh, spin-polarised) to 6 s (8×8×8 k-mesh, spin-polarised, light settings) on 4 vCPUs, summing to 17 s.", "Our DFT code, PBE+U relaxation, 2 runs (3 atoms): 8 s (9×9×9 k-mesh, 5 steps) and 17 s (15×15×15 k-mesh, 4 steps) on 4 vCPUs (AMD EPYC).", "Our DFT code, PBE+U single point with band energies, 3 runs (3 atoms, 15×15×15 k-mesh): from 4 s (bands at 11 k-points) to 9 s (bands at 377 k-points) on 4 vCPUs (AMD EPYC), summing to 19 s.", "Together these used 4.1 vCPU-minutes."]}}